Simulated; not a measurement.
{"formula": "C16H16O5", "space_group": "P2_1", "property": "relaxed structure and formation energy", "method": {"name": "r²SCAN+rVV10", "program": "dft", "known_error": "On molecular and organic crystals with hydrogen in our tests, none with a Hubbard U, it put 14 formation energies 0.1 eV per atom below their measured enthalpies, and made volumes 5% too small, on average. Its competing phases and elements may have used any of our builds. Put on one zero, their energies agreed within 0.13 meV per atom in nine of ten, but about one magnetic run in fifty ended in another state."}, "notes": ["The hull is built from a list of measured and predicted phases of these elements, in the same method. Most of those were relaxed by a learned potential and then loosely by DFT, which in a few left the potential's cell as it was.", "The formation energy leaves out zero-point energy, which matters with so much hydrogen.", "The cohesive energy is relative to free atoms, and not to free molecules.", "An organic compound can lie far above the hull and still keep, since its bonds change only over high barriers.", "The groups are judged by their atoms' distances, and leave out bonds to metals.", "A label such as C1 counts that element's sites, in the structure's order.", "The formation energy is relative to graphite, H₂ molecules and O₂ molecules.", "Our list of phases has no other structure of this formula, so none was compared.", "In a crystal of molecules, the gap in r²SCAN+rVV10 was typically 35 to 45% narrower than by G₀W₀ in our tests."], "structure": {"cell": {"a": 7.897, "b": 6.011, "c": 13.617, "beta": 90.11}, "sites": [["C", "2a", 0.0295, -0.0013, 0.0876], ["C", "2a", 0.0363, 0.0969, 0.6967], ["C", "2a", 0.086, 0.4562, 0.3621], ["C", "2a", 0.0949, 0.1611, 0.2316], ["C", "2a", 0.1161, 0.5701, 0.869], ["C", "2a", 0.1376, 0.5328, 0.4538], ["C", "2a", 0.1564, 0.2598, 0.3223], ["C", "2a", 0.165, 0.0558, 0.1524], ["C", "2a", 0.2117, 1, 0.7043], ["C", "2a", 0.2613, 0.4163, 0.5058], ["C", "2a", 0.2896, 0.1561, 0.3738], ["C", "2a", 0.298, 0.5545, 0.8945], ["C", "2a", 0.3398, 0.2317, 0.4657], ["C", "2a", 0.3947, 0.774, 0.9098], ["C", "2a", 0.4339, 0.9078, 0.8176], ["C", "2a", 0.4238, 0.5722, 0.1676], ["H", "2a", 0.0117, 0.6272, 0.2293], ["H", "2a", 0.0373, 0.9126, 0.0181], ["H", "2a", 0.0493, 0.2593, 0.6612], ["H", "2a", 0.084, 0.6841, 0.4842], ["H", "2a", 0.2977, 0.021, 0.1433], ["H", "2a", 0.2797, 0.6337, 0.6113], ["H", "2a", 0.3058, 0.4557, 0.9617], ["H", "2a", 0.3288, 0.8817, 0.9622], ["H", "2a", 0.3072, 0.4832, 0.1497], ["H", "2a", 0.3628, 0.4589, 0.8372], ["H", "2a", 0.4012, 0.6697, 0.2336], ["H", "2a", 0.4367, 0.1446, 0.5068], ["H", "2a", 0.4748, 0.9532, 0.3657], ["H", "2a", 0.4624, 0.7975, 0.7561], ["H", "2a", 0.4532, 0.6849, 0.1071], ["H", "2a", 0.5168, 0.7317, 0.9431], ["O", "2a", 0.0775, 0.6664, 0.7812], ["O", "2a", 0.2804, 0.0322, 0.7925], ["O", "2a", 0.283, 0.9045, 0.6372], ["O", "2a", 0.3111, 0.4778, 0.598], ["O", "2a", 0.3671, 0.98, 0.3316]], "relaxed_in": "r²SCAN+rVV10", "before_relaxation": {"source": "a measured one from the Crystallography Open Database", "space_group": "P2_1", "cell": {"a": 8.042, "b": 6.089, "c": 13.816, "beta": 90.66}, "sites": [["C", "2a", 0.0291, 0, 0.0877], ["C", "2a", 0.0343, 0.0806, 0.6955], ["C", "2a", 0.088, 0.4407, 0.3622], ["C", "2a", 0.096, 0.1516, 0.232], ["C", "2a", 0.1128, 0.5634, 0.8683], ["C", "2a", 0.1393, 0.5153, 0.4534], ["C", "2a", 0.1566, 0.2468, 0.3231], ["C", "2a", 0.1639, 0.0552, 0.1528], ["C", "2a", 0.2068, 0.9831, 0.7029], ["C", "2a", 0.2615, 0.3996, 0.5046], ["C", "2a", 0.287, 0.143, 0.3743], ["C", "2a", 0.2931, 0.5469, 0.8938], ["C", "2a", 0.3378, 0.2164, 0.4653], ["C", "2a", 0.3896, 0.765, 0.9078], ["C", "2a", 0.4269, 0.8953, 0.8161], ["C", "2a", 0.4334, 0.5598, 0.1694], ["H", "2a", 0.0092, 0.6015, 0.2384], ["H", "2a", 0.038, 0.9324, 0.026], ["H", "2a", 0.0418, 0.2271, 0.6647], ["H", "2a", 0.0913, 0.6438, 0.4804], ["H", "2a", 0.2788, 0.0292, 0.1425], ["H", "2a", 0.2799, 0.5874, 0.6085], ["H", "2a", 0.3036, 0.4611, 0.9544], ["H", "2a", 0.3249, 0.8602, 0.9516], ["H", "2a", 0.3305, 0.4818, 0.1526], ["H", "2a", 0.3484, 0.4618, 0.8423], ["H", "2a", 0.4176, 0.643, 0.2293], ["H", "2a", 0.4236, 0.1421, 0.5], ["H", "2a", 0.4538, 0.942, 0.3595], ["H", "2a", 0.4554, 0.7921, 0.7625], ["H", "2a", 0.462, 0.661, 0.117], ["H", "2a", 0.4965, 0.7314, 0.9409], ["O", "2a", 0.075, 0.6534, 0.7797], ["O", "2a", 0.275, 0.0173, 0.7906], ["O", "2a", 0.2755, 0.8885, 0.6374], ["O", "2a", 0.3136, 0.4598, 0.5964], ["O", "2a", 0.3618, 0.9658, 0.3321]]}}, "values": {"formation_energy_eV_per_atom": -0.29, "energy_above_hull_meV_per_atom": 195, "cohesive_energy_eV_per_atom": 5.02, "band_gap_eV": 3.33, "gap_is_direct": false, "least_direct_gap_eV": 3.37, "density_g_per_cm3": 1.48, "volume_Å3_per_atom": 8.74, "magnetic_order": "none", "covalent_groups_of_non_metals_per_formula_unit": {"C16H16O5": 1}, "dimensions_of_bonding": 0, "is_polar": true, "nearest_neighbours_Å": {"H–O": 0.98, "C–H": 1.08, "C–O": 1.22, "C–C": 1.36}, "neighbours": {"C1, C6, C8 and C13": "1 H at 1.08 to 1.09 Å and 2 C at 1.36 to 1.43 Å (C–C–C 107 to 120°)", "C2, C12 and C14": "2 H at 1.09 to 1.10 Å (107° apart) and 2 C at 1.48 to 1.54 Å (C–C–C 114 to 117°)", "C3 and C7": "3 C at 1.39 to 1.51 Å", "C4, C5, C10 and C11": "2 C at 1.36 to 1.48 Å and 1 O at 1.35 to 1.37 Å", "C9": "2 O at 1.22 and 1.33 Å (124° apart) and 1 C at 1.51 Å", "C15": "1 H at 1.09 Å, 1 O at 1.46 Å and 2 C at 1.51 and 1.52 Å", "C16": "3 H at 1.09 Å and 1 C at 1.51 Å", "H1, H2, H3, H4, H5, H7, H8, H9, H10, H11, H12, H14, H15 and H16": "1 C at 1.08 to 1.10 Å", "H6": "1 O at 0.99 Å, facing 1 O at 1.67 Å (O–H···O 164°)", "H13": "1 O at 0.98 Å, facing 1 O at 1.77 Å (O–H···O 161°)", "O1 and O2": "2 C at 1.33 to 1.46 Å (109 to 118° apart)", "O3": "1 C at 1.22 Å", "O4 and O5": "1 H at 0.98 to 0.99 Å and 1 C at 1.35 to 1.36 Å"}, "lowest_mixture_of_other_formulas": [{"formula": "H2O", "space_group": "R-3", "share_of_atoms": 0.405, "formation_energy_eV_per_atom": -1.067, "structure_is_from": "the Materials Project"}, {"formula": "C", "share_of_atoms": 0.392}, {"formula": "CH4", "space_group": "I-43m", "share_of_atoms": 0.203, "formation_energy_eV_per_atom": -0.258, "structure_is_from": "the Materials Project"}], "energy_above_that_mixture_meV_per_atom": 195}, "measured": ["Measured at 100 K: a = 8.042 Å, b = 6.089 Å, c = 13.816 Å and β = 90.66° (Journal of Organic Chemistry, 2003; COD 4022329). The relaxed volume is 4.5% smaller. In the measured cell, the relaxed fractional coordinates put every atom but H within 0.09 Å of its measured place, and every H within 0.23 Å. A measured place of H is often rough, above all where it was found with X-rays, which hardly see H and put it too near the atom that it is bonded to."], "notes_on_the_results": {"notes": ["DFT reaches this structure both by itself and after a learned potential has taken the relaxation's first steps. No distortion of lower symmetry was looked for, except any that an order of spins or orbitals brings, so the crystal may be unstable against one.", "The strongest bonds, judged by their lengths, form separate C₁₆H₁₆O₅ groups, and the shortest contact between those is H–O at 1.67 Å. Between atoms other than H it is O–O at 2.63 Å.", "No moments survive from a start with parallel spins.", "The band gap is indirect, from Γ to the zone-boundary point k = (0.5, 0, 0). The least direct gap lies at the zone-boundary point k = (0.5, 0, 0). Here k is in the reciprocal axes of the conventional cell."]}, "run_times": {"relaxation_and_ground_state": ["The learned potential PET-MAD, first guess at the structure, which DFT may not use (74 atoms): 53 s on 4 vCPUs (AMD EPYC).", "r²SCAN+rVV10 single point, 2 runs (74 atoms, 18 k-points, spin-polarised): 44 to 51 s each on 16 vCPUs (Intel Xeon).", "r²SCAN+rVV10 relaxation, 5 runs (74 atoms): from 20 s (18 k-points, 2 steps) to 56 s (12 k-points, 12 steps) on 16 vCPUs (Intel Xeon), summing to 3.8 min.", "r²SCAN+rVV10 single point with band energies, 2 runs (74 atoms, 18 k-points): 25 s (bands at 10 k-points) and 43 s (bands at 45 k-points) on 16 vCPUs (Intel Xeon).", "Together these used 1.8 vCPU-hours."]}}